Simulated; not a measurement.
{"formula": "Y4CuBi", "space_group": "P2_1/m", "property": "orbital make-up of the electronic states", "method": {"name": "r²SCAN, with Löwdin's projections of the states", "program": "our DFT code", "known_error": "In our tests on 61 crystals, our DFT code and VASP agreed within 0.05 eV on a centre and 1 point on a share nine times in ten, but another choice of orbitals often changes a share by 10 to 60% of itself, and typically moves a centre by 0.1 eV, or by 0.3 for an early metal's d and 0.7 for a metal's p."}, "notes": ["Our DFT code projects the states on free atoms' orbitals, made orthogonal by Löwdin's method, and our own script averages over energy, so counts and shares are approximate.", "A shell's centre is the mean energy of the middle 80% of its filled states, over all its element's atoms, and its marks are the means around their 10% and 90% points. Its count includes its share of the bonds, so a formally empty shell has one too.", "Energies are from the Fermi level, and states are counted down to −12 eV, or −17 for Y 4d, Bi 6s and Bi 6p. A shell may have gaps between its marks, so its centre is a mean and needn't be a level. Weight in a distant band can pull a mark far out, and the centre too.", "Densities of states are of both spins, and are converged to about 5%, except beside narrow peaks and in dips. Those at the Fermi level are averaged over about 0.1 eV, so beside a steep edge they take in its tail.", "The rest of the states lies in shells that aren't named, such as most elements' outer s, or in no orbital, as between the atoms. Most metals' empty p shells aren't projected on, so their neighbours' counts and shares take in part of that weight.", "The d shell of Y is wide enough to take in part of the neighbours' states, so its weight in the filled states and at the Fermi level can be too high.", "These states are calculated without spin–orbit coupling, which would split Bi 6p."], "caution": "The crystal's structure or ground state is in some doubt; see the notes after the results.", "structure": {"cell": {"a": 6.285, "b": 6.698, "c": 8.6, "beta": 109.6}, "sites": [["Y", "2e", 0.0629, 0.25, 0.4142], ["Y", "2e", 0.1034, 0.25, 0.8787], ["Y", "4f", 0.492, 0.0009, 0.2912], ["Cu", "2e", 0.7428, 0.25, 0.5646], ["Bi", "2e", 0.7129, 0.25, 0.0479]], "relaxed_in": "r²SCAN", "starting_structure": "a calculated one from the Alexandria database"}, "values": {"filled_shells": {"Y 4d": {"electrons_per_atom": 2.1, "centre_eV": -1.46, "lower_mark_eV": -3.9, "upper_mark_eV": -0.2}, "Cu 3d": {"electrons_per_atom": 9.6, "centre_eV": -3.43, "lower_mark_eV": -3.6, "upper_mark_eV": -3.2}, "Bi 6s": {"electrons_per_atom": 1.6, "centre_eV": -11.31, "lower_mark_eV": -11.6, "upper_mark_eV": -10.0}, "Bi 6p": {"electrons_per_atom": 3.9, "centre_eV": -2.89, "lower_mark_eV": -4.1, "upper_mark_eV": -1.4}}, "states_at_the_fermi_level_per_eV_per_atom": 0.62, "mean_states_per_eV_per_atom_in_ranges_from_the_fermi_level": {"−1.5 to 0 eV": 0.77, "−0.3 to 0 eV": 0.86, "0 to 0.3 eV": 0.68, "0 to 1.5 eV": 0.97}, "shares_at_the_fermi_level_percent": {"Y 4d": 80, "Bi 6p": 3, "Cu 3d": 2, "the rest": 15}, "states_at_the_fermi_level_per_eV_per_atom_of_its_element": {"Y 4d": 0.73, "Cu 3d": 0.069, "Bi 6s": 0.011, "Bi 6p": 0.13}}, "ground_state": {"method": "r²SCAN", "program": "our DFT code", "energy_above_hull_meV_per_atom": 63, "magnetic_order": "ferromagnetic", "kind_of_order_is_decided_in_this_method": false}, "notes_on_the_results": {"notes": ["Within 1.5 eV of the Fermi level the density of states, per eV and atom and averaged over about 0.1 eV, is highest (1.12) at +0.50 eV. Within 1.5 eV of the Fermi level it is lowest (0.55) at the lower end of that range.", "The remaining notes are on the crystal's structure and ground state.", "The magnetic order is undecided, since the lowest states are too close to rank with confidence. DFT often gives a metal weak moments that the real one lacks, so this one's may not be real."]}, "run_times": {"this_property": ["Our DFT code, r²SCAN single point with density of states (12 atoms, 180 k-points, 880-point k-mesh for the density of states, spin-polarised): 1.9 min on 16 vCPUs (AMD EPYC)."]}}